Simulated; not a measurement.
{"formula": "Sc2Ge2O7", "space_group": "C2/m", "property": "point defect", "of": {"defect": "N on O's site", "site": ["O", "4i", 0.4128, 0, 0.7296]}, "method": {"name": "r²SCAN supercell at one k-point, searched from several starting structures in PBEsol, corrected for its size, and set against HSE06's band edges", "program": "VASP 6.6.1, with our DFT code for the band edges and the permittivity, and pydefect 0.10.1 for the correction", "known_error": "Twenty-four acceptors' levels were 0.26 eV from measured ones on average, and mostly too deep; formation energies were 0.5 eV off for Schottky and Frenkel pairs, nearly all in halides, and a like calculation of neutral oxygen vacancies was 0.8 eV off."}, "notes": ["The remaining notes are on the crystal's structure and ground state.", "The gap in r²SCAN is typically 20 to 30% too narrow, by our tests."], "caution": "Some of these results are doubtful; see the notes after them.", "values": {"stable_charges": null, "transition_levels": null, "formation_energy_with_fermi_level_at_valence_band_top_eV": null, "formation_energy_with_fermi_level_in_mid_gap_eV": null}, "structure": {"cell": {"a": 6.569, "b": 8.696, "c": 4.921, "beta": 102.68}, "sites": [["Sc", "4g", 0, 0.3093, 0], ["Ge", "4i", 0.2369, 0, 0.4039], ["O", "2c", 0, 0, 0.5], ["O", "4i", 0.4128, 0, 0.7296], ["O", "8j", 0.2382, 0.1669, 0.2046]], "relaxed_in": "r²SCAN", "starting_structure": "a calculated one from the Open Quantum Materials Database"}, "ground_state": {"method": "r²SCAN", "program": "our DFT code", "energy_above_hull_meV_per_atom": 11, "magnetic_order": "none"}, "notes_on_the_results": {"notes": ["Charges from +3 to −1 were calculated, in a supercell of 66 atoms whose images lie 9.8 Å apart. There, at one mean-value k-point, away from Γ, VASP relaxed 15 defect structures with PBEsol, and then, with r²SCAN, the best at each charge that the defect held. A relaxation stops, often at its first step in the second functional, once it is predicted to gain under 4 meV more in the first or 8 meV in the second, and that gain is counted. One that runs out of steps may have up to 50 meV left. The size correction (after Kumagai and Oba) uses a static permittivity of 12 to 43 by axis. Of three sites it is on the one that is lowest at a charge of −1, by 0.08 and 0.36 eV in PBEsol. Its other charges were started only there, and on another site its levels may differ.", "The band edges are HSE06's, by our DFT code, 6.3 eV apart. Aligned by the mean electrostatic potential, HSE06's valence-band top lies 0.78 eV below r²SCAN's, and its conduction-band bottom 0.45 eV above r²SCAN's, whose gap is 5.11 eV with the supercell's settings. Unless it is said below, a deep level stays put while those edges move, so its depth changes by that edge's shift.", "The defect's levels aren't settled, since the perfect crystal itself gains by the distortion that the defect sets off.", "What follows is what came out all the same, and none of it is settled. Started from the distortion around one of the defect's states, the perfect supercell falls by 0.12 eV in PBEsol, and each state's energy may hold a gain of that kind. As the Fermi level rises through the gap, the defect's charge goes from +3 to +2, then 0, then −1. (+3/+2) lies 1.64 eV above the valence-band top and 4.69 eV below the conduction-band bottom. (+2/0) lies 1.98 eV above the valence-band top and 4.35 eV below the conduction-band bottom. It takes more than one electron at once (negative U), and there the charge +1 lies 0.57 eV higher. (0/−1) lies 2.31 eV above the valence-band top and 4.02 eV below the conduction-band bottom.", "At a charge of −1, it has 2 Ge at 1.78 to 2.03 Å and 2 Sc at 2.13 Å, where O had 1 Ge at 1.76 Å and 2 Sc at 2.12 Å. At a charge of 0, with one unpaired electron and 70% of the atoms' spin on one N, it has 1 Ge at 1.81 Å and 2 Sc at 2.15 Å, where O had 1 Ge at 1.76 Å and 2 Sc at 2.12 Å. At a charge of +2, with one unpaired electron and 89% of the atoms' spin on one O and one N, it has 1 O at 1.31 Å and 1 Ge at 1.87 Å, where O had 1 Ge at 1.76 Å and 2 Sc at 2.12 Å (of which 2 Sc are now 2.44 to 2.48 Å away), and lies 0.8 Å off the site, and one O atom has moved 1.3 Å off its site. At a charge of +3, it has 1 O at 1.21 Å and 1 Ge at 1.95 Å, where O had 1 Ge at 1.76 Å and 2 Sc at 2.12 Å (of which 2 Sc are now 2.39 to 3.08 Å away), and lies 0.9 Å off the site, and one O atom has moved 1.3 Å off its site.", "At a charge of +1 it can rearrange, but the best such structure that was found misses being stable by 0.57 eV where it comes nearest: it has 1 O at 1.58 Å, 1 Ge at 1.81 Å and 2 Sc at 2.30 Å, where O had 1 Ge at 1.76 Å and 2 Sc at 2.12 Å, and lies 0.7 Å off the site, and one O atom has moved 0.7 Å towards the defect's site.", "Formation energy, not settled: 2.31 eV with the Fermi level in mid-gap (−2.44 eV at the valence-band top and −0.86 eV at the conduction-band bottom), under the conditions of growth that favour the defect most, with chemical potentials, counted from the elements at 0 K, of −1.03 eV for N and −2.73 eV for O, in equilibrium with elemental Ge, N₂ gas at 1000 K and 1 bar and solid Sc₂GeO₅ from the Materials Project. Where the energy is below zero, the defect would form until it had moved the Fermi level. These energies put the crystal 3 meV per atom above its competing phases of other formulas, which is within the functional's error, so it is taken as level with them, which narrows the chemical potentials' range or fixes them.", "At a charge of 0 the defect can capture an electron from the conduction-band bottom, which frees 4.02 eV. Its luminescence isn't settled, since its levels aren't, so these numbers are only for information. The atoms then move, by 8.3 amu^½ Å in mass-weighted distance, and give 1.93 eV to phonons, so the emission peaks at 2.09 eV. Of that relaxation, 0.48 eV is the correction for the cell's size, mostly for the ions' polarisation beyond it. The motion and its forces are only those within the cell. By the forces that set off that motion, the phonons' mean energy is 48 meV, and so the Huang–Rhys factor is 40. That makes the band 0.72 eV wide at half its height in the cold, and 0.84 eV at 300 K. The two states' parabolas cross 0.57 eV up, which is the classical barrier to capture without light. Any error in HSE06's gap passes into these energies.", "At a charge of +3 at least one starting structure didn't settle, or rearranged the whole cell, and is left out.", "No charge more positive than +3 was calculated, though it may reach one, so a level may be missing, and the formation energy too high. Only the nearest neighbours are listed, so longer bonds may be left out.", "The remaining notes are on the crystal's structure and ground state.", "The crystal lies 11 meV per atom above another structure of this formula, one from the Materials Project in space group Fd-3m."]}, "run_times": {"this_property": ["Our DFT code, r²SCAN single point (11 atoms, 80 k-points): 5 s on 4 vCPUs (AMD EPYC).", "Our DFT code, HSE06 single point with band energies (11 atoms, 48 k-points, bands at 2 k-points): 27 s on 16 vCPUs (AMD EPYC).", "Our DFT code, r²SCAN single point with band energies (11 atoms, 144 k-points, bands at 4 k-points): 7 s on 4 vCPUs (AMD EPYC).", "Our DFT code, r²SCAN DFPT Γ-point phonons, permittivity and Born charges with their ground state (11 atoms, 80 k-points, further k-points of its own for the field's response): 20 s on 16 vCPUs (AMD EPYC).", "pydefect, finite-size charge corrections, 18 runs: 2 to 3 s each on 4 vCPUs, summing to 40 s.", "Its runs, timed or not, include those on the perfect crystal, and any on an element, but not those behind its hull of competing phases."]}}